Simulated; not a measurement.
{"material": "GaN/In₀.₁₂₅Al₀.₆₈₇₅Ga₀.₁₈₇₅N on GaN(10−10)", "family": "junctions of wurtzite nitrides and oxides", "design": {"substrate": "GaN", "face": "10-10", "first": "GaN", "second": "In0.125Al0.6875Ga0.1875N"}, "junction": "GaN/In₀.₁₂₅Al₀.₆₈₇₅Ga₀.₁₈₇₅N on GaN(10−10)", "substrate": "GaN", "face": "10-10", "method": "VASP 6.6.1, with our DFT code for larger cells. Each layer is strained to the substrate's lattice and relaxed in r²SCAN+rVV10. Its band edges are HSE06's, plus the shift that spin–orbit coupling gives the valence edge in r²SCAN. A superlattice of the two, relaxed in r²SCAN, lines them up. An alloy's conduction edge is the centre of its lowest unfolded valley. For the second layer, our DFT code then relaxed the small cell and several random ones of 256 atoms in r²SCAN+rVV10, under the same strain, and calculated their levels in HSE06. The random cells' mean edges take the place of the small cell's. They are lined up with that cell by the mean potential at their atoms. The two programs' energies are matched at the small cell's highest filled and lowest empty levels, and our DFT code's unfolded weights are scaled to match VASP's in the small cell. The superlattice, the spin–orbit shift and the structures that are shown are the small cell's.", "check_against_measurements": {"summary": "Against ten measured wurtzite junctions, all with GaN or ZnO as one side, changes in the barrier for holes were worse than predicting none. That comes from ScAlN on GaN, which missed a second-hand value (Jin et al., 2020, as quoted by Lonergan et al., 2026) by 0.79 eV. Our DFT code gives the same barrier within 0.01, and the cause is unchecked. Scandium was left out of these rules after that was seen. The other nine missed by 0.07 on average, where their measured barriers average only 0.11 and none is over 0.25, so they miss the bar too. Of four barriers for electrons, two came out at about half the measured value, and one at over twice it. Larger barriers are unchecked, and the gaps weren't scored.", "properties": {"barrier for electrons": {"bar": "missed, with only four measured junctions against the six needed, which were 0.18 eV off on barriers that average 0.33", "least_change_taken_as_resolved": "0.35 eV"}, "barrier for holes": {"bar": "missed, with an error in a change of 0.25 eV, or 0.09 without one junction with scandium, where predicting no change has 0.17 and the bar is half of that", "least_change_taken_as_resolved": "0.35 eV"}}, "failed": {"barrier for holes, counting one junction with scandium, which was then left out of the family": "an error in a change of 0.25 eV, against a bar of 0.09 and 0.17 for predicting no change"}}, "limits": "The atoms are at rest and the interfaces abrupt. Each layer is taken as coherent and uniform, whether or not it could be grown so. This method's gaps are mostly too small, by up to about 0.3 eV in cubic III–V compounds, 0.5 in cubic II–VI ones and 0.9 in ZnO, so it can close a narrow gap that is really open. In the second layer, the small cell lines indium up in a chain, which tends to lift and split its top valence levels. That is why the edges are from larger cells. The splitting and the structures that are shown, the superlattice's too, have the chain, and aren't the random alloy's. The random cells' standard errors are only from the scatter between them, and their edges aren't known to have converged with their size. In the second layer, the highest level of some random cells is a tail state with little of Γ's weight, and their band itself lies lower. The check against measurements was made without the larger cells, so it doesn't test that step.", "definition": "A barrier is the step in energy that a carrier meets in passing from the first layer into the second, as the mean of the superlattice's two interfaces. For electrons it is the second layer's conduction edge less the first's, and for holes the first layer's valence edge less the second's.", "barriers_eV": {"HSE06": {"electrons": 0.298, "holes": 0.32}, "HSE06 with spin–orbit coupling": {"electrons": 0.298, "holes": 0.324}}, "alignment_as_calculated": "of type I, with both carriers in the first layer, though its smaller barrier is near enough to zero for the method's error to change the type", "first_layer": {"material": "GaN", "cell": "four atoms", "unstrained_a_by_Vegards_law_A": 3.182, "mean_strain_in_plane_percent": 0.0, "strain_along_growth_axis_percent": -0.0, "mean_tensile_stress_in_plane_GPa": 0.0, "mean_bond_lengths_A": {"Ga–N": 1.947}, "band_gap_eV": {"HSE06": 3.224, "HSE06 with spin–orbit coupling": 3.222}, "HSE06_valleys_above_conduction_edge_eV": {"Γ": [-0.0], "U": [2.18, 2.18, 2.18], "K": [3.11], "M": [3.15, 3.15, 3.15]}, "r2SCAN_splitting_of_top_two_valence_bands_eV": 0.004, "structure_before_relaxing": {"cell_A": [[5.181, 0.0, 0.0], [0.0, 3.182, 0.0], [0.0, -1.591, 2.756]], "symbols": ["Ga", "N", "Ga", "N"], "positions_A": [[1.295, 0.0, 1.837], [3.238, 0.0, 1.837], [3.886, 1.591, 0.919], [0.648, 1.591, 0.919]]}, "structure_after_relaxing": {"cell_A": [[5.181, 0.0, 0.0], [0.0, 3.182, 0.0], [0.0, -1.591, 2.756]], "symbols": ["Ga", "N", "Ga", "N"], "positions_A": [[1.291, 0.0, 1.837], [3.243, 0.0, 1.837], [3.881, 1.591, 0.919], [0.652, 1.591, 0.919]]}}, "second_layer": {"material": "In0.125Al0.6875Ga0.1875N", "cell": "one special quasirandom structure of 32 atoms, and 12 random cells of 256 for its edges", "unstrained_a_by_Vegards_law_A": 3.172, "mean_strain_in_plane_percent": 0.92, "strain_along_growth_axis_percent": -0.65, "mean_tensile_stress_in_plane_GPa": 2.8, "mean_bond_lengths_A": {"Al–N": 1.909, "Ga–N": 1.963, "In–N": 2.098}, "band_gap_eV": {"HSE06": 3.842, "HSE06 with spin–orbit coupling": 3.845}, "standard_errors_of_the_random_cells_mean_eV": {"valence_edge": 0.021, "conduction_edge": 0.006, "gap": 0.024}, "small_cells_HSE06_valleys_above_its_own_conduction_edge_eV": {"Γ": [0.0], "U": [1.69, 1.62, 1.65], "K": [2.14], "M": [2.59, 2.44, 2.54]}, "small_cells_r2SCAN_splitting_of_top_two_valence_bands_by_strain_and_its_low_symmetry_eV": 0.254, "small_cells_own_highest_level_above_the_valence_edge_eV": 0.353, "structure_before_relaxing": {"cell_A": [[10.362, 0.0, 0.0], [0.0, 6.364, 0.0], [0.0, -3.182, 5.464]], "symbols": ["In", "N", "Al", "N", "In", "N", "Al", "N", "Ga", "N", "Al", "N", "Al", "N", "Ga", "N", "Al", "N", "Al", "N", "Ga", "N", "Al", "N", "Al", "N", "Al", "N", "Al", "N", "Al", "N"], "positions_A": [[1.295, 0.0, 1.821], [3.238, 0.0, 1.821], [3.886, 1.591, 0.911], [0.648, 1.591, 0.911], [1.295, -1.591, 4.553], [3.238, -1.591, 4.553], [3.886, 0.0, 3.643], [0.648, 0.0, 3.643], [1.295, 3.182, 1.821], [3.238, 3.182, 1.821], [3.886, 4.773, 0.911], [0.648, 4.773, 0.911], [1.295, 1.591, 4.553], [3.238, 1.591, 4.553], [3.886, 3.182, 3.643], [0.648, 3.182, 3.643], [6.476, 0.0, 1.821], [8.419, 0.0, 1.821], [9.067, 1.591, 0.911], [5.829, 1.591, 0.911], [6.476, -1.591, 4.553], [8.419, -1.591, 4.553], [9.067, 0.0, 3.643], [5.829, 0.0, 3.643], [6.476, 3.182, 1.821], [8.419, 3.182, 1.821], [9.067, 4.773, 0.911], [5.829, 4.773, 0.911], [6.476, 1.591, 4.553], [8.419, 1.591, 4.553], [9.067, 3.182, 3.643], [5.829, 3.182, 3.643]]}, "structure_after_relaxing": {"cell_A": [[10.362, 0.0, 0.0], [0.0, 6.364, 0.0], [0.0, -3.182, 5.458]], "symbols": ["In", "N", "Al", "N", "In", "N", "Al", "N", "Ga", "N", "Al", "N", "Al", "N", "Ga", "N", "Al", "N", "Al", "N", "Ga", "N", "Al", "N", "Al", "N", "Al", "N", "Al", "N", "Al", "N"], "positions_A": [[1.324, 0.003, 1.814], [3.474, 0.001, 1.814], [3.991, 1.604, 0.922], [0.46, 1.686, 0.974], [1.308, -1.581, 4.545], [3.457, -1.553, 4.567], [3.976, 0.021, 3.649], [0.485, 0.132, 3.709], [1.258, 3.179, 1.813], [3.276, 3.177, 1.77], [3.935, 4.757, 0.897], [0.547, 4.688, 0.828], [1.243, 1.578, 4.548], [3.213, 1.546, 4.567], [3.927, 3.154, 3.635], [0.564, 3.056, 3.617], [6.469, -0.007, 1.816], [8.388, -0.011, 1.811], [8.964, 1.603, 0.925], [5.886, 1.602, 0.959], [6.487, -1.591, 4.543], [8.457, -1.598, 4.535], [8.979, 0.021, 3.643], [5.873, 0.048, 3.63], [6.487, 3.191, 1.817], [8.381, 3.195, 1.821], [8.999, 4.761, 0.902], [5.854, 4.762, 0.906], [6.489, 1.592, 4.555], [8.378, 1.599, 4.551], [9.011, 3.159, 3.631], [5.89, 3.136, 3.621]]}}, "superlattice_before_relaxing": {"cell_A": [[10.362, 0.0, 0.0], [0.0, 6.364, 0.0], [0.0, 0.0, 21.939]], "symbols": ["Ga", "N", "Ga", "N", "Ga", "N", "Ga", "N", "Ga", "N", "Ga", "N", "Ga", "N", "Ga", "N", "Ga", "N", "Ga", "N", "Ga", "N", "Ga", "N", "Ga", "N", "Ga", "N", "Ga", "N", "Ga", "N", "Ga", "N", "Ga", "N", "Ga", "N", "Ga", "N", "Ga", "N", "Ga", "N", "Ga", "N", "Ga", "N", "Ga", "N", "Ga", "N", "Ga", "N", "Ga", "N", "Ga", "N", "Ga", "N", "Ga", "N", "Ga", "N", "In", "N", "Al", "N", "In", "N", "Al", "N", "Ga", "N", "Al", "N", "Al", "N", "Ga", "N", "Al", "N", "Al", "N", "Ga", "N", "Al", "N", "Al", "N", "Al", "N", "Al", "N", "Al", "N", "In", "N", "Al", "N", "In", "N", "Al", "N", "Ga", "N", "Al", "N", "Al", "N", "Ga", "N", "Al", "N", "Al", "N", "Ga", "N", "Al", "N", "Al", "N", "Al", "N", "Al", "N", "Al", "N"], "positions_A": [[1.291, 0.0, 1.837], [3.243, -0.0, 1.837], [3.881, 1.591, 0.919], [0.652, 1.591, 0.919], [1.291, 4.773, 4.593], [3.243, 4.773, 4.593], [3.881, 6.364, 3.674], [0.652, 0.0, 3.674], [1.291, 3.182, 7.348], [3.243, 3.182, 7.348], [3.881, 4.773, 6.43], [0.652, 4.773, 6.43], [1.291, 1.591, 10.104], [3.243, 1.591, 10.104], [3.881, 3.182, 9.185], [0.652, 3.182, 9.186], [1.291, 3.182, 1.837], [3.243, 3.182, 1.837], [3.881, 4.773, 0.919], [0.652, 4.773, 0.919], [1.291, 1.591, 4.593], [3.243, 1.591, 4.593], [3.881, 3.182, 3.674], [0.652, 3.182, 3.674], [1.291, 0.0, 7.348], [3.243, -0.0, 7.348], [3.881, 1.591, 6.43], [0.652, 1.591, 6.43], [1.291, 4.773, 10.104], [3.243, 4.773, 10.104], [3.881, 6.364, 9.185], [0.652, -0.0, 9.186], [6.472, 0.0, 1.837], [8.424, -0.0, 1.837], [9.062, 1.591, 0.919], [5.833, 1.591, 0.919], [6.472, 4.773, 4.593], [8.424, 4.773, 4.593], [9.062, 6.364, 3.674], [5.833, 0.0, 3.674], [6.472, 3.182, 7.348], [8.424, 3.182, 7.348], [9.062, 4.773, 6.43], [5.833, 4.773, 6.43], [6.472, 1.591, 10.104], [8.424, 1.591, 10.104], [9.062, 3.182, 9.185], [5.833, 3.182, 9.186], [6.472, 3.182, 1.837], [8.424, 3.182, 1.837], [9.062, 4.773, 0.919], [5.833, 4.773, 0.919], [6.472, 1.591, 4.593], [8.424, 1.591, 4.593], [9.062, 3.182, 3.674], [5.833, 3.182, 3.674], [6.472, 0.0, 7.348], [8.424, -0.0, 7.348], [9.062, 1.591, 6.43], [5.833, 1.591, 6.43], [6.472, 4.773, 10.104], [8.424, 4.773, 10.104], [9.062, 6.364, 9.185], [5.833, -0.0, 9.186], [1.324, 0.003, 12.837], [3.474, 0.001, 12.836], [3.991, 1.604, 11.944], [0.46, 1.686, 11.996], [1.308, 4.783, 15.568], [3.457, 4.811, 15.589], [3.976, 0.021, 14.671], [0.485, 0.132, 14.731], [1.258, 3.179, 12.836], [3.276, 3.177, 12.793], [3.935, 4.757, 11.92], [0.547, 4.688, 11.85], [1.243, 1.578, 15.571], [3.213, 1.546, 15.589], [3.927, 3.154, 14.658], [0.564, 3.056, 14.639], [6.469, 6.357, 12.838], [8.388, 6.353, 12.833], [8.964, 1.603, 11.947], [5.886, 1.602, 11.982], [6.487, 4.773, 15.565], [8.457, 4.766, 15.558], [8.979, 0.021, 14.665], [5.873, 0.048, 14.653], [6.487, 3.191, 12.84], [8.381, 3.195, 12.844], [8.999, 4.761, 11.924], [5.854, 4.762, 11.929], [6.489, 1.592, 15.578], [8.378, 1.599, 15.574], [9.011, 3.159, 14.654], [5.89, 3.136, 14.644], [1.324, 3.185, 18.295], [3.474, 3.183, 18.294], [3.991, 4.786, 17.403], [0.46, 4.868, 17.455], [1.308, 1.601, 21.026], [3.457, 1.629, 21.048], [3.976, 3.203, 20.13], [0.485, 3.314, 20.19], [1.258, 6.361, 18.294], [3.276, 6.359, 18.251], [3.935, 1.575, 17.378], [0.547, 1.506, 17.309], [1.243, 4.76, 21.029], [3.213, 4.728, 21.048], [3.927, 6.336, 20.116], [0.564, 6.238, 20.098], [6.469, 3.175, 18.297], [8.388, 3.171, 18.292], [8.964, 4.785, 17.406], [5.886, 4.784, 17.44], [6.487, 1.591, 21.024], [8.457, 1.584, 21.016], [8.979, 3.203, 20.124], [5.873, 3.23, 20.111], [6.487, 0.009, 18.298], [8.381, 0.013, 18.302], [8.999, 1.579, 17.383], [5.854, 1.58, 17.387], [6.489, 4.774, 21.036], [8.378, 4.781, 21.032], [9.011, 6.341, 20.112], [5.89, 6.318, 20.102]]}, "superlattice_after_relaxing": {"cell_A": [[10.362, 0.0, 0.0], [0.0, 6.364, 0.0], [0.0, 0.0, 21.939]], "symbols": ["Ga", "N", "Ga", "N", "Ga", "N", "Ga", "N", "Ga", "N", "Ga", "N", "Ga", "N", "Ga", "N", "Ga", "N", "Ga", "N", "Ga", "N", "Ga", "N", "Ga", "N", "Ga", "N", "Ga", "N", "Ga", "N", "Ga", "N", "Ga", "N", "Ga", "N", "Ga", "N", "Ga", "N", "Ga", "N", "Ga", "N", "Ga", "N", "Ga", "N", "Ga", "N", "Ga", "N", "Ga", "N", "Ga", "N", "Ga", "N", "Ga", "N", "Ga", "N", "In", "N", "Al", "N", "In", "N", "Al", "N", "Ga", "N", "Al", "N", "Al", "N", "Ga", "N", "Al", "N", "Al", "N", "Ga", "N", "Al", "N", "Al", "N", "Al", "N", "Al", "N", "Al", "N", "In", "N", "Al", "N", "In", "N", "Al", "N", "Ga", "N", "Al", "N", "Al", "N", "Ga", "N", "Al", "N", "Al", "N", "Ga", "N", "Al", "N", "Al", "N", "Al", "N", "Al", "N", "Al", "N"], "positions_A": [[1.291, -0.012, 1.9], [3.253, 0.003, 1.822], [3.929, 1.598, 0.921], [0.595, 1.595, 1.127], [1.295, 4.777, 4.629], [3.249, 4.776, 4.606], [3.886, 6.364, 3.674], [0.652, -0.012, 3.721], [1.294, 3.183, 7.33], [3.249, 3.182, 7.371], [3.887, 4.775, 6.448], [0.65, 4.778, 6.446], [1.287, 1.609, 10.058], [3.258, 1.588, 10.176], [3.877, 3.183, 9.22], [0.653, 3.185, 9.138], [1.287, 3.216, 1.886], [3.249, 3.187, 1.831], [3.875, 4.772, 0.881], [0.676, 4.797, 0.905], [1.29, 1.594, 4.602], [3.247, 1.592, 4.599], [3.885, 3.187, 3.677], [0.653, 3.202, 3.715], [1.291, 0.001, 7.353], [3.246, 0.001, 7.375], [3.885, 1.59, 6.444], [0.652, 1.588, 6.432], [1.284, 4.748, 10.083], [3.259, 4.773, 10.185], [3.876, 6.361, 9.222], [0.658, -0.007, 9.184], [6.473, -0.014, 1.824], [8.419, -0.013, 1.837], [9.029, 1.593, 0.928], [5.873, 1.595, 0.914], [6.472, 4.775, 4.599], [8.421, 4.776, 4.606], [9.062, 6.362, 3.678], [5.836, -0.002, 3.666], [6.471, 3.182, 7.362], [8.421, 3.182, 7.366], [9.059, 4.774, 6.446], [5.836, 4.775, 6.44], [6.47, 1.592, 10.123], [8.416, 1.591, 10.143], [9.059, 3.181, 9.208], [5.83, 3.183, 9.203], [6.474, 3.206, 1.822], [8.422, 3.205, 1.832], [9.065, 4.781, 0.881], [5.839, 4.779, 0.843], [6.473, 1.593, 4.589], [8.425, 1.594, 4.596], [9.062, 3.19, 3.677], [5.836, 3.189, 3.665], [6.473, 0.001, 7.366], [8.425, 0.002, 7.372], [9.06, 1.591, 6.441], [5.837, 1.59, 6.434], [6.472, 4.77, 10.134], [8.423, 4.769, 10.153], [9.059, 6.362, 9.217], [5.831, -0.004, 9.208], [1.314, 0.02, 12.773], [3.456, 0.001, 12.853], [3.942, 1.598, 11.945], [0.512, 1.688, 11.803], [1.298, 4.769, 15.538], [3.448, 4.806, 15.577], [3.969, 0.02, 14.673], [0.493, 0.134, 14.691], [1.265, 3.15, 12.786], [3.271, 3.176, 12.798], [3.94, 4.761, 11.958], [0.524, 4.668, 11.861], [1.248, 1.572, 15.556], [3.212, 1.545, 15.582], [3.926, 3.149, 14.655], [0.564, 3.032, 14.596], [6.466, 6.37, 12.85], [8.395, 6.364, 12.833], [8.995, 1.603, 11.938], [5.846, 1.6, 11.984], [6.49, 4.77, 15.557], [8.466, 4.761, 15.545], [8.986, 0.021, 14.661], [5.871, 0.05, 14.659], [6.483, 3.172, 12.851], [8.384, 3.175, 12.846], [8.997, 4.753, 11.954], [5.848, 4.76, 12.004], [6.49, 1.589, 15.579], [8.38, 1.594, 15.569], [9.013, 3.148, 14.648], [5.891, 3.129, 14.651], [1.315, 3.18, 18.334], [3.465, 3.183, 18.268], [3.985, 4.782, 17.384], [0.47, 4.857, 17.446], [1.296, 1.58, 21.094], [3.428, 1.632, 20.976], [3.975, 3.204, 20.094], [0.484, 3.311, 20.255], [1.262, 6.361, 18.286], [3.276, 6.358, 18.221], [3.932, 1.577, 17.362], [0.552, 1.511, 17.301], [1.258, 4.786, 21.047], [3.195, 4.729, 20.965], [3.925, 6.342, 20.078], [0.562, 6.245, 20.096], [6.472, 3.175, 18.282], [8.396, 3.17, 18.278], [8.972, 4.783, 17.391], [5.884, 4.781, 17.428], [6.486, 1.59, 21.001], [8.462, 1.582, 20.973], [8.983, 3.205, 20.108], [5.873, 3.23, 20.09], [6.487, 0.008, 18.278], [8.383, 0.012, 18.279], [9.004, 1.578, 17.371], [5.854, 1.582, 17.38], [6.484, 4.78, 21.0], [8.372, 4.787, 20.978], [9.016, 6.343, 20.08], [5.888, 6.324, 20.075]]}, "run_times": ["r²SCAN+rVV10 relaxation of the 32-atom cell in our DFT code (32 atoms): 22 s on 16 vCPUs (Intel Xeon).", "HSE06 levels of the 32-atom cell in our DFT code (32 atoms): 37 s on 16 vCPUs (Intel Xeon).", "r²SCAN+rVV10 relaxation of a random cell of 256 atoms in our DFT code, 12 runs (256 atoms): 86 to 519 s each on 32 vCPUs (AMD EPYC, Intel Xeon).", "HSE06 levels of a random cell of 256 atoms in our DFT code, 6 runs (256 atoms): 83 to 217 s each on 32 vCPUs (AMD EPYC, Intel Xeon).", "HSE06 levels of a random cell of 256 atoms in our DFT code, 6 runs (256 atoms): 15 to 17 s each on one H100."]}